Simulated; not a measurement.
{"formula": "Rb3AcSb2O6", "space_group": "P-3m1", "property": "band gap", "method": {"name": "HSE06, without phonons or spin–orbit coupling, but for the values that name the coupling", "program": "dft", "known_error": "In our tests on crystals other than halides to which it gave 4 to 6 eV, HSE06 missed 14 measured band gaps by 0.4 eV on average, nearly always too narrow, and 28 edges of absorption by as much, either way."}, "notes": ["HSE06's band edges were sought on its k-mesh, at points where the ground state's bands lie at or near their edges, and where its own levels pointed to a narrower gap. So a place that symmetry doesn't fix is usually taken from those bands, and is only rough.", "The change that spin–orbit coupling makes to the gap is from HSE06 made self-consistent with it.", "Coordinates of k are in the reciprocal axes of the conventional cell."], "structure": {"cell": {"a": 6.374, "c": 7.58}, "sites": [["Rb", "1a", 0, 0, 0], ["Rb", "2d", "1/3", "2/3", 0.3486], ["Ac", "1b", 0, 0, 0.5], ["Sb", "2d", "1/3", "2/3", 0.8195], ["O", "6i", 0.18, 0.82, 0.6954]], "relaxed_in": "r²SCAN", "starting_structure": "a calculated one from the Alexandria database"}, "values": {"band_gap_eV": 4.04, "gap_type": "indirect", "valence_top_at": "Γ", "conduction_bottom_at": "K", "least_direct_gap_eV": 4.4, "least_direct_gap_at": "near k = (0.18, 0.34, 0.31)", "band_gap_with_spin_orbit_eV": 4.02, "least_direct_gap_with_spin_orbit_eV": 4.34}, "ground_state": {"method": "r²SCAN", "program": "dft", "energy_above_hull_meV_per_atom": 0, "band_gap_eV": 3.41, "band_gap_with_spin_orbit_eV": 3.4, "magnetic_order": "none"}, "run_times": {"this_property": ["HSE06 single point with band energies, 2 runs (12 atoms, 18 k-points): 9 s (bands at 1 k-point) and 26 s (bands at 4 k-points) on 16 vCPUs (Intel Xeon).", "HSE06+SOC single point with band energies (12 atoms, 18 k-points, bands at 1 k-point): 3.4 min on 32 vCPUs (Intel Xeon).", "Together these used 2.0 vCPU-hours."]}}